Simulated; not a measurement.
{"formula": "Cs2PaU3O12", "space_group": "R-3m", "property": "Bader charges", "method": {"name": "r²SCAN, with Bader's analysis of the density", "program": "our DFT code", "known_error": "In our tests on over 100 crystals, our DFT code's and VASP's mean charges of an element differed by 0.01 e in the median, and by about 0.3 e at most, in perchlorates, where our DFT code's match a calculation with all the electrons."}, "notes": ["A Bader charge is not an oxidation state: in a salt it's usually smaller, and in an alloy it also counts how the atoms share the space.", "Our own script averages the atoms' charges, and gives any maximum of the density on a bond between two like atoms of a non-metal or metalloid to those atoms.", "Electrons between the atoms, as in an electride, count as an atom's unless the density has a maximum there.", "The values leave out spin–orbit coupling.", "The remaining notes are on the crystal's structure and ground state.", "Few compounds of Pa have been made, so a missing competing phase is likelier than usual.", "r²SCAN can give a metal moments that are too large, or that the real one lacks, and can choose the wrong order."], "caution": "The crystal's structure or ground state is in some doubt; see the notes after the results.", "structure": {"cell": {"a": 7.938, "c": 19.436}, "sites": [["Cs", "6c", 0, 0, 0.3764], ["Pa", "3a", 0, 0, 0], ["U", "9d", 0.5, 0, 0.5], ["O", "18h", 0.1268, 0.8732, 0.1866], ["O", "18h", 0.1303, 0.8697, 0.9369]], "relaxed_in": "r²SCAN", "starting_structure": "a calculated one from the Alexandria database"}, "values": {"mean_charges_e": {"Cs": 0.93, "Pa": 3.01, "U": 2.98, "O": -1.15}, "mean_basin_volumes_Å3": {"Cs": 41.9, "Pa": 15.8, "U": 14.6, "O": 17.2}}, "ground_state": {"method": "r²SCAN", "program": "our DFT code", "energy_above_hull_meV_per_atom": 10, "magnetic_order": "ferromagnetic", "kind_of_order_is_decided_in_this_method": false}, "notes_on_the_results": {"notes": ["The remaining notes are on the crystal's structure and ground state.", "The magnetic order is undecided, since the lowest states are too close to rank with confidence.", "The ground state's Fermi level lies less than 0.1 eV above a gap of about 1.9 eV, with 1 electron between them for every 18 atoms, and about 0.1 eV below a gap of about 0.7 eV, with 2 holes between them for every 18 atoms. r²SCAN puts the filled 5f levels of protactinium and uranium too high and the empty ones too low, which can close a gap, and then makes its magnetic order unreliable. Such salts are usually insulators, so the real crystal may well have a gap."]}, "run_times": {"this_property": ["Our DFT code, r²SCAN single point with Bader charges (18 atoms, 400 k-points, spin-polarised): 1.7 min on 16 vCPUs (Intel Xeon)."]}}